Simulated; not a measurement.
{"formula": "PuSF", "space_group": "P4/nmm", "property": "electric field gradients and quadrupole couplings", "method": {"name": "r²SCAN", "program": "dft", "known_error": "In our tests on 74 crystals, none a known magnet or with a U, 83 quadrupole couplings lay typically 10% from the measured ones, but small ones can be far off, and in four salts with nearly degenerate d orbitals Fe's Mössbauer splittings were mostly 1.6 to 3 times too large."}, "notes": ["The gradients are for atoms at rest. Vzz is the tensor's principal value of largest size. A coupling is the size of eQVzz/h, for the isotope's tabulated quadrupole moment Q (Stone, IAEA, INDC(NDS)-0833, 2021).", "Spin–orbit coupling is left out, which can move the gradients at and beside Pu. In our tests it moved some heavy elements' by next to nothing, and Bi's in Bi₂Se₃ by over half.", "The gradients are those of the magnetic state, whose order, uneven filling of the orbitals or slight distortion can give a site a gradient or an asymmetry that the structure's symmetry forbids. Where it makes a site's atoms differ, the largest is given. An NQR line leaves out the hyperfine field of that order, which would split it.", "The remaining notes are on the crystal's structure and ground state.", "A partly filled 5f shell has several states in r²SCAN, and a calculation can end in one that is up to 0.1 eV per atom above the lowest, with another gap and another ranking of the magnetic orders.", "r²SCAN puts the filled 5f levels of plutonium too high and the empty ones too low, which can close a gap, and then makes its magnetic order unreliable.", "Without a U, r²SCAN can turn an insulating oxide or halide with moments into a metal.", "r²SCAN can give a metal moments that are too large, or that the real one lacks, and can choose the wrong order."], "caution": "Some of these results are doubtful; see the notes after them.", "values": {"sites": {"Pu": {"Vzz_1e21_V_per_m2": null}, "S": {"Vzz_1e21_V_per_m2": -2.24, "asymmetry": 0.0, "Vzz_axis": "along c (towards a neighbouring Pu)", "isotope": "33S", "quadrupole_coupling_size_MHz": 3.75, "highest_NQR_line_MHz": 1.88}, "F": {"Vzz_1e21_V_per_m2": 1.84, "asymmetry": 0.0}}}, "structure": {"origin_choice": 2, "cell": {"a": 3.913, "c": 6.913}, "sites": [["Pu", "2c", 0.25, 0.25, 0.2336], ["S", "2c", 0.25, 0.25, 0.6466], ["F", "2a", 0.75, 0.25, 0]], "relaxed_in": "r²SCAN", "starting_structure": "a calculated one from the Alexandria database"}, "ground_state": {"method": "r²SCAN", "program": "dft", "energy_above_hull_meV_per_atom": 0, "magnetic_order": "ferromagnetic", "kind_of_order_is_decided_in_this_method": false}, "notes_on_the_results": {"notes": ["In 10²¹ V/m², Vzz comes out as +33.8 (asymmetry 0.00) at Pu. That isn't given as a value, since the f shell may be partly filled, and this calculation can't be relied on for which of its orbitals are filled.", "By Löwdin's projections, S's p orbital along the axis of Vzz holds 1.56 electrons, and the two across it 1.51 each on average. These counts move charge from anions to cations, so they compare only between sites with like neighbours, and to about 0.03 electron. In our tests an imbalance of under 0.2 electron followed the gradient poorly.", "At F, a coarser mesh of k-points may change the gradient by up to a quarter, or by 0.04 × 10²¹ V/m² where it is small.", "The remaining notes are on the crystal's structure and ground state.", "The ground state's moments on plutonium are the spins alone, without the orbital moments that spin–orbit coupling brings. The real moments on plutonium, and their order, may be quite different, or they may vanish.", "The magnetic order is undecided, since the lowest states are too close to rank with confidence.", "Spin–orbit coupling takes the ground state's density of states at the Fermi level from 0.18 to 0.55 per eV per atom. So large a change may come from a sharp peak, and is then unreliable."]}, "run_times": {"this_property": ["r²SCAN single point with electric field gradients, 2 runs (6 atoms, spin-polarised): 44 s (1,728 k-points) and 68 s (3,600 k-points) on 16 vCPUs (Intel Xeon).", "r²SCAN single point (6 atoms, 1,024 k-points, spin-polarised): 2.0 min on 4 vCPUs (Intel Xeon).", "Together these used 38 vCPU-minutes."]}}